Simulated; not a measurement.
{"material": "amorphous Ge₁₆Ag₁₃Te₄₂Se₂₉", "nominal_atomic_percent": {"Ag": 13.0, "Ge": 16.0, "Se": 29.0, "Te": 42.0}, "how_its_cells_were_made": "The learned potential PET-MAD-S 1.6 cooled 6 melts of about 100 atoms (starting temperature 900 to 1000 K) at 7.1 to 8 K/ps, under 1 GPa and with its pressure corrected to DFT's, to 45% of their starting temperature, and then to 300 K in a few ps. VASP, in r²SCAN+rVV10 without spin, then relaxed each glass's atoms and volume at 0 K. The melts were cooled under a load, which was chosen to bring six trial glasses near their measured densities. So fast a quench leaves more disorder than a real glass has, and the composition may really crystallise or unmix.", "cell": "Number 4 of 6. One cell's values scatter about the glass's.", "atoms_in_the_cell": {"Ag": 14, "Ge": 16, "Se": 30, "Te": 43}, "structure": {"method": "A learned potential's quench, last relaxed in r²SCAN+rVV10 by our DFT code.", "cubic_cell_side_angstrom": 14.57, "positions_angstrom": {"Ag": [[11.92, 2.94, 3.12], [1.01, 2.75, 13.54], [7.07, 0.95, 13.54], [5.4, 13.73, 2.97], [0.84, 9.25, 1.8], [12.29, 8.54, 4.88], [3.64, 4.53, 6.01], [7.95, 3.49, 12.5], [13.96, 0.03, 5.26], [1.68, 4.6, 1.14], [1.22, 13.13, 7.25], [7.02, 13.41, 7.95], [11.84, 13.26, 13.88], [3.74, 6.94, 12.7]], "Ge": [[5.62, 4.78, 1.55], [9.78, 4.87, 11.39], [9.24, 0.31, 1.36], [0.61, 10.01, 9.77], [1.29, 13.5, 0.8], [5.99, 10.44, 4.61], [13.34, 3.77, 10.96], [4.48, 3.55, 13.18], [14.5, 2.1, 8.12], [7.14, 3.56, 4.58], [4.68, 10.65, 13.87], [7.82, 11.75, 13.89], [9.27, 0.19, 10.09], [3.3, 11.12, 11.81], [13.01, 5.9, 13.26], [3.24, 7.61, 8.83]], "Se": [[7.57, 8.73, 5.14], [2.09, 4.73, 3.98], [8.57, 6.11, 9.65], [12.97, 3.47, 13.31], [10.75, 0.57, 3.14], [8.43, 1.6, 5.24], [3.78, 9.75, 5.05], [7.81, 4.62, 2.55], [8.37, 11.65, 11.56], [7.82, 8.22, 12.21], [1.67, 9.22, 7.79], [11.34, 3.86, 9.77], [6.19, 5.18, 13.77], [10.85, 6.69, 12.69], [8.53, 2.3, 9.21], [9.61, 12.53, 0.73], [13.04, 9.16, 9.16], [5.63, 2.16, 11.67], [5.86, 12.65, 5.66], [7.68, 5.27, 6.16], [2.0, 1.19, 7.26], [5.74, 12.87, 13.99], [2.58, 4.53, 12.28], [9.63, 13.25, 8.34], [4.91, 2.84, 4.54], [6.34, 11.19, 2.43], [0.24, 1.98, 10.47], [7.48, 13.87, 11.38], [5.08, 10.26, 10.28], [1.47, 11.24, 14.56]], "Te": [[12.39, 13.09, 9.27], [11.95, 10.92, 6.37], [4.51, 13.43, 9.39], [4.79, 7.14, 2.43], [10.74, 6.22, 4.82], [9.43, 9.73, 8.24], [1.7, 8.94, 11.9], [1.38, 1.39, 3.95], [2.47, 0.38, 13.6], [10.37, 7.14, 8.16], [14.47, 6.12, 11.09], [13.02, 10.67, 2.27], [7.1, 9.25, 14.5], [14.14, 4.58, 7.32], [9.39, 9.45, 3.45], [11.13, 5.51, 2.04], [5.66, 4.99, 7.76], [2.34, 5.03, 8.42], [3.78, 11.82, 7.11], [6.82, 1.08, 1.73], [0.62, 12.65, 10.03], [11.99, 9.5, 0.0], [11.28, 10.47, 10.54], [10.12, 11.87, 4.47], [14.52, 5.94, 4.42], [4.8, 7.49, 6.62], [5.59, 7.86, 10.88], [13.37, 13.96, 1.6], [11.32, 0.43, 11.75], [13.77, 6.29, 1.28], [14.34, 2.2, 1.79], [2.67, 7.23, 0.69], [14.34, 11.89, 5.2], [2.62, 13.43, 3.1], [13.23, 11.15, 12.74], [12.37, 0.86, 7.3], [11.61, 3.71, 5.89], [0.5, 8.61, 4.47], [9.88, 1.86, 13.84], [6.92, 1.61, 7.35], [3.63, 10.75, 1.71], [3.69, 1.54, 9.32], [3.9, 2.68, 1.06]]}}, "density": {"method": "The volume that VASP's r²SCAN+rVV10 gave after the learned potential's quench.", "known_error": "It was about 4% under the measured density in 32 chalcogenide glasses and films.", "g_per_cm3": 5.65}, "thermal_conductivity": {"method": "Calculated by the harmonic theory of Allen and Feldman, in r²SCAN+rVV10 without spin, by our plane-wave PAW DFT code. That relaxed the cell's atoms again at its volume, to 0.003 eV/Å, and found its force constants by perturbation theory, at 420 eV and Γ. They were interpolated to 4×4×4 wavevectors. The long-ranged forces of the Born charges are left out in this cell, where the filled and empty levels at that k-point, which may be a defect's, lie within 0.5 eV, and the levels there are smeared by 0.05 eV. A mode's diffusivity sums its couplings to the others by the heat flux, and we gave that sum's delta function a Gaussian's standard deviation of 0.31 meV, which is four spacings of the lower half of the modes. The modes have Bose–Einstein statistics, and the structure is frozen at every temperature. Anharmonicity, the long free paths of sound waves, any electrons' heat and a film's interfaces are left out.", "known_error": "It usually reads low, and it failed its check on changes. For about 35 chalcogenide glasses and films at room temperature, it gave a median of about 0.75 of the measured value, and 0.6 to 1.15 for eight in ten. Most bulk selenides read about 0.7, as did Ge₂Sb₂Te₅, the best-measured film, while one laboratory's films and two Te-rich glasses mostly read high. It followed the changes among bulk Ge–Ga–Se glasses, but among like tellurides it did worse than assuming none. Other temperatures are unchecked, and many such glasses soften or crystallise below 600 K.", "at_300_k_w_per_m_k": 0.151, "along_x_y_and_z_at_300_k_w_per_m_k": [0.152, 0.154, 0.148], "by_temperature_w_per_m_k": {"100 K": 0.142, "150 K": 0.147, "200 K": 0.149, "250 K": 0.151, "300 K": 0.151, "400 K": 0.152, "500 K": 0.152, "600 K": 0.152}}, "run_times": ["r²SCAN+rVV10 relaxation, perturbation theory and Allen–Feldman sums in our DFT code (103 atoms): 4,335 s on 16 vCPUs (AMD EPYC)."]}